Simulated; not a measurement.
{"formula": "CsLiVCl6", "space_group": "P312", "property": "band gap", "method": {"name": "HSE06, without phonons or spin–orbit coupling", "program": "dft", "known_error": "In our tests on 44 magnetic insulators of 3d metals, HSE06 missed the measured gap, mostly an edge of absorption, by 0.7 eV on average, and was usually too wide."}, "notes": ["The least direct gap is taken within one spin.", "HSE06's band edges were sought on its k-mesh, at points where the ground state's bands lie at or near their edges, and where its own levels pointed to a narrower gap. So a place that symmetry doesn't fix is usually taken from those bands, and is only rough.", "HSE06 can hold up moments and open a false gap in a compound that is really a metal, as many with one d electron or a mixed valence are.", "Coordinates of k are in the reciprocal axes of the conventional cell.", "The remaining notes are on the crystal's structure and ground state.", "r²SCAN+U+rVV10 can choose the wrong magnetic order, or give one to a crystal that really has none.", "A U can give moments to a compound with one d electron that really has none, as it does the metal SrVO₃, and VO₂, whose ions really pair."], "caution": "The crystal's structure or ground state is in some doubt; see the notes after the results.", "values": {"band_gap_eV": 2.48, "gap_type": "indirect, but nearly direct", "valence_top_at": "near k = (0.33, 0.33, 0.33)", "conduction_bottom_at": "M", "least_direct_gap_eV": 2.49, "least_direct_gap_at": "near k = (0.33, 0.33, 0.33)", "sizes_of_the_largest_moments_within_atomic_spheres_μB": {"V": 0.96}}, "structure": {"cell": {"a": 6.31, "c": 7.664}, "sites": [["Cs", "1a", 0, 0, 0], ["Li", "1d", "1/3", "2/3", 0.5], ["V", "1f", "2/3", "1/3", 0.5], ["Cl", "6l", 0.3806, 0.0219, 0.6753]], "relaxed_in": "r²SCAN+U+rVV10 (U = 1 eV on V)", "starting_structure": "a calculated one from the Alexandria database"}, "ground_state": {"method": "r²SCAN+U+rVV10", "program": "dft", "energy_above_hull_meV_per_atom": 61, "band_gap_eV": 1.12, "magnetic_order": "ferromagnetic", "kind_of_order_is_decided_in_this_method": false}, "notes_on_the_results": {"notes": ["Both edges belong to the majority spin.", "The remaining notes are on the crystal's structure and ground state.", "The magnetic order is undecided, since the lowest states are too close to rank with confidence."]}, "run_times": {"this_property": ["HSE06 single point with band energies (9 atoms, 48 k-points, bands at 5 k-points, spin-polarised): 1.7 min on 16 vCPUs (Intel Xeon)."]}}